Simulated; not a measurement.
{"formula": "NaPb2SbBr8", "space_group": "P2/m", "property": "spin–orbit splittings at the band edges", "method": {"name": "r²SCAN with spin–orbit coupling", "program": "dft", "known_error": "In our tests on 11 semiconductors with no atom heavier than tellurium, r²SCAN's split-off energies were typically 5% under the measured ones (in Carrier and Wei, arXiv:cond-mat/0403409), while its gaps are usually too narrow, and its spin splittings have had only one test against measurement (Sakano et al., arXiv:1205.3005)."}, "notes": ["The bands, and so the gap, were made self-consistent with spin–orbit coupling, with no atom moved.", "The crystal has an inversion, which with time reversal keeps every level twofold, so no band's spins are split.", "Coordinates of k are in the reciprocal axes of the conventional cell.", "The remaining notes are on the crystal's structure and ground state.", "Without spin–orbit coupling, the gap in r²SCAN+rVV10 of a halide of Tl or Pb is typically about 10% too narrow.", "With spin–orbit coupling a gap in r²SCAN+rVV10 is usually too narrow, so it needn't be nearer the real one than the gap without."], "structure": {"cell": {"a": 6.67, "b": 8.656, "c": 7.044, "beta": 90.5}, "sites": [["Na", "1a", 0, 0, 0], ["Pb", "2l", 0.5, 0.2454, 0.5], ["Sb", "1b", 0, 0.5, 0], ["Br", "2m", 0.2488, 0, 0.6555], ["Br", "2n", 0.2252, 0.5, 0.6649], ["Br", "4o", 0.2437, 0.261, 0.1424]], "relaxed_in": "r²SCAN+rVV10", "starting_structure": "a calculated one from the Alexandria database"}, "values": {"r²SCAN_gap_without_the_coupling_eV": 2.33, "r²SCAN_gap_with_the_coupling_eV": 1.85, "valence_top_at": "zone-boundary point k = (0, 0.5, 0)", "conduction_bottom_at": "zone-boundary point k = (0.5, 0.5, 0)", "valence_spin_splitting_meV": 0, "valence_spin_splitting_coefficient_α_eV_Å": 0, "conduction_spin_splitting_meV": 0, "conduction_spin_splitting_coefficient_α_eV_Å": 0}, "ground_state": {"method": "r²SCAN+rVV10", "program": "dft", "energy_above_hull_meV_per_atom": 44, "magnetic_order": "none"}, "notes_on_the_results": {"notes": ["Without the coupling, neither edge is a threefold level that lies clear of the other bands, so no split-off energy is given."]}, "run_times": {"this_property": ["r²SCAN single point, 2 runs (12 atoms): 12 s (24 k-points) and 29 s (96 k-points) on 4 vCPUs (Intel Xeon).", "r²SCAN single point with band energies, 2 runs (12 atoms, 24 k-points): 7 s (bands at 50 k-points) and 13 s (bands at 69 k-points) on 16 vCPUs (Intel Xeon).", "r²SCAN single point with band energies (12 atoms, 24 k-points, bands at 17 k-points): 23 s on 4 vCPUs (Intel Xeon).", "r²SCAN+SOC single point with band energies (12 atoms, 24 k-points, with a search for the band edges over many further k-points): 10 s on 16 vCPUs (AMD EPYC).", "Together these used 12 vCPU-minutes."]}}